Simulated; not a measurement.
{"formula": "Ti2MnCo5B2", "space_group": "P4/mbm", "property": "orbital make-up of the electronic states", "method": {"name": "r²SCAN, with Löwdin's projections of the states", "program": "our DFT code", "known_error": "In our tests on 61 crystals, our DFT code and VASP agreed within 0.05 eV on a centre and 1 point on a share nine times in ten, but another choice of orbitals often changes a share by 10 to 60% of itself, and typically moves a centre by 0.1 eV, or by 0.3 for an early metal's d and 0.7 for a metal's p."}, "notes": ["Our DFT code projects the states on free atoms' orbitals, made orthogonal by Löwdin's method, and our own script averages over energy, so counts and shares are approximate.", "A shell's centre is the mean energy of the middle 80% of its filled states, over all its element's atoms, and its marks are the means around their 10% and 90% points. Its count includes its share of the bonds, so a formally empty shell has one too.", "Energies are from the Fermi level, and states are counted down to −12 eV, or −17 for Ti 3d and B 2p. A shell may have gaps between its marks, so its centre is a mean and needn't be a level. Weight in a distant band can pull a mark far out, and the centre too.", "Densities of states are of both spins, and are converged to about 5%, except beside narrow peaks and in dips. Those at the Fermi level are averaged over about 0.1 eV, so beside a steep edge they take in its tail.", "The rest of the states lies in shells that aren't named, such as most elements' outer s, or in no orbital, as between the atoms. Most metals' empty p shells aren't projected on, so their neighbours' counts and shares take in part of that weight.", "The remaining notes are on the crystal's structure and ground state.", "r²SCAN puts the magnetic metals Cr, Fe and Co too low in energy beside many of their compounds, so one that has been made can seem unstable, most of all where that element is among its competing phases.", "r²SCAN can give a metal moments that are too large, or that the real one lacks, and can choose the wrong order."], "values": {"filled_shells": {"Ti 3d": {"electrons_per_atom": 2.8, "centre_eV": -2.62, "lower_mark_eV": -5.4, "upper_mark_eV": -0.9}, "Mn 3d": {"electrons_per_atom": 5.7, "centre_eV": -2.56, "lower_mark_eV": -4.4, "upper_mark_eV": -1.0}, "Co 3d": {"electrons_per_atom": 7.8, "centre_eV": -2.44, "lower_mark_eV": -4.6, "upper_mark_eV": -1.0}, "B 2p": {"electrons_per_atom": 2.8, "centre_eV": -4.53, "lower_mark_eV": -6.8, "upper_mark_eV": -1.7}}, "states_at_the_fermi_level_per_eV_per_atom": 0.32, "mean_states_per_eV_per_atom_in_ranges_from_the_fermi_level": {"−1.5 to 0 eV": 0.9, "−0.3 to 0 eV": 0.26, "0 to 0.3 eV": 0.46, "0 to 1.5 eV": 0.84}, "shares_at_the_fermi_level_percent": {"Co 3d": 44, "Ti 3d": 32, "B 2p": 5, "Mn 3d": 4, "the rest": 14}, "states_at_the_fermi_level_per_eV_per_atom_of_its_element": {"Ti 3d": 0.52, "Mn 3d": 0.13, "Co 3d": 0.28, "B 2p": 0.085}}, "structure": {"cell": {"a": 8.468, "c": 2.929}, "sites": [["Ti", "4g", 0.1762, 0.6762, 0], ["Mn", "2a", 0, 0, 0], ["Co", "2c", 0, 0.5, 0.5], ["Co", "8j", 0.069, 0.2196, 0.5], ["B", "4g", 0.3795, 0.8795, 0]], "relaxed_in": "r²SCAN", "starting_structure": "a calculated one from the Open Quantum Materials Database"}, "ground_state": {"method": "r²SCAN", "program": "our DFT code", "energy_above_hull_meV_per_atom": 32, "magnetic_order": "ferromagnetic"}, "notes_on_the_results": {"notes": ["Within 1.5 eV of the Fermi level the density of states, per eV and atom and averaged over about 0.1 eV, is highest (1.95) at the lower end of that range. Within 1.5 eV of the Fermi level it is lowest (0.25) at −0.20 eV."]}, "run_times": {"this_property": ["Our DFT code, r²SCAN single point with density of states, 2 runs (20 atoms, 1,408-point k-mesh for the density of states, spin-polarised): 2.4 min (300 k-points) and 3.4 min (882 k-points) on 16 vCPUs (AMD EPYC)."]}}